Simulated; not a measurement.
{"formula": "Sc5Rh4Sn", "space_group": "P4/mmm", "property": "relaxed structure and formation energy", "method": {"name": "r²SCAN", "program": "dft", "known_error": "On alloys and other crystals with few anions or none in our tests, it missed measured formation enthalpies by 0.05 eV per atom and volumes by 1.5% on average. Its competing phases and elements may have used any of our builds. Put on one zero, their energies agreed within 0.13 meV per atom in nine of ten, but about one magnetic run in fifty ended in another state."}, "notes": ["A learned potential took the relaxation's first steps, and DFT finished it. No distortion of lower symmetry was looked for, except any that an order of spins or orbitals brings, so the crystal may be unstable against one.", "The values with spin–orbit coupling rest on a further run, with no atom moved. All the others leave it out.", "The hull is built from a list of measured and predicted phases of these elements, in the same method. Most of those were relaxed by a learned potential and then loosely by DFT, which in a few left the potential's cell as it was.", "In our tests the cohesive energies of 22 transition metals missed by 0.4 eV per atom on average, and a compound carries its elements' errors in proportion.", "The states at the Fermi level are averaged over about 0.1 eV.", "A label such as Sc1 counts that element's sites, in the structure's order.", "The formation energy is relative to hcp Sc (ferromagnetic in r²SCAN, unlike the real metal; the moments lower that metal by about 40 meV per Sc atom), fcc Rh and grey Sn.", "Our list of phases has no other structure of this formula, so none was compared.", "r²SCAN puts grey tin, the reference for Sn, about 0.1 eV per atom too far below white tin, the metal (against the real difference in Mehl et al., arXiv:2010.07168). So a metal's formation energy can be about 0.1 eV too high for each Sn atom, as our fit to measured intermetallics also finds, with a wide scatter. That changes its energy above the hull only where elemental Sn is a competing phase."], "structure": {"cell": {"a": 3.174, "c": 17.725}, "sites": [["Sc", "1a", 0, 0, 0], ["Sc", "2g", 0, 0, 0.1845], ["Sc", "2g", 0, 0, 0.3703], ["Rh", "2h", 0.5, 0.5, 0.0922], ["Rh", "2h", 0.5, 0.5, 0.2787], ["Sn", "1d", 0.5, 0.5, 0.5]], "relaxed_in": "r²SCAN", "before_relaxation": {"source": "a calculated one from the Alexandria database", "space_group": "P4/mmm", "cell": {"a": 3.165, "c": 18.053}, "sites": [["Sc", "1a", 0, 0, 0], ["Sc", "2g", 0, 0, 0.1854], ["Sc", "2g", 0, 0, 0.3711], ["Rh", "2h", 0.5, 0.5, 0.0924], ["Rh", "2h", 0.5, 0.5, 0.2798], ["Sn", "1d", 0.5, 0.5, 0.5]]}}, "values": {"formation_energy_eV_per_atom": -0.964, "energy_above_hull_meV_per_atom": 39, "cohesive_energy_eV_per_atom": 5.48, "band_gap_eV": 0.0, "states_at_fermi_level_per_eV_per_atom": 0.3, "unenhanced_sommerfeld_coefficient_mJ_per_K2_per_mol_of_atoms": 0.7, "density_g_per_cm3": 7.02, "volume_Å3_per_atom": 17.85, "magnetic_order": "none", "formation_energy_with_spin_orbit_eV_per_atom": -0.962, "band_gap_with_spin_orbit_eV": 0.0, "states_at_fermi_level_with_spin_orbit_per_eV_per_atom": 0.3, "dimensions_of_bonding": 3, "is_polar": false, "nearest_neighbours_Å": {"Sc–Rh": 2.77, "Sn–Sn": 3.17}, "neighbours": {"Sc1": "8 Rh at 2.78 Å and 6 Sc (4 at 3.17 and 2 at 3.27 Å)", "Sc2": "8 Rh (4 at 2.78 and 4 at 2.80 Å) and 6 Sc (4 at 3.17, 1 at 3.27 and 1 at 3.29 Å)", "Sc3": "4 Rh at 2.77 Å, 5 Sc (4 at 3.17 and 1 at 3.29 Å) and 4 Sn at 3.21 Å", "Rh1": "8 Sc at 2.78 Å and 6 Rh (4 at 3.17, 1 at 3.27 and 1 at 3.31 Å)", "Rh2": "8 Sc (4 at 2.77 and 4 at 2.80 Å) and 4 Rh at 3.17 Å", "Sn": "4 Sn at 3.17 Å and 8 Sc at 3.21 Å [cuboctahedron]"}, "shortest_distances_of_other_pairs_Å": {"Rh–Sn": 3.92}, "lowest_mixture_of_other_formulas": [{"formula": "ScRh", "space_group": "Pm-3m", "share_of_atoms": 0.708, "formation_energy_eV_per_atom": -1.075, "structure_is_from": "the Materials Project"}, {"formula": "Sc5Sn3", "space_group": "P6_3/mcm", "share_of_atoms": 0.185, "formation_energy_eV_per_atom": -0.753, "structure_is_from": "the Materials Project"}, {"formula": "Sc2Rh3Sn2", "space_group": "R3m", "share_of_atoms": 0.108, "formation_energy_eV_per_atom": -0.962, "structure_is_by_analogy": true}], "energy_above_that_mixture_meV_per_atom": 39}, "notes_on_the_results": {"notes": ["No lower state came from starting with parallel spins."]}, "run_times": {"relaxation_and_ground_state": ["The learned potential PET-MAD, first guess at the structure, which DFT may not use (10 atoms): 11 s on 4 vCPUs (AMD EPYC).", "r²SCAN single point, 5 runs (10 atoms): from 10 s (196 k-points, light settings) to 20 s (196 k-points, spin-polarised, light settings) on 4 vCPUs (AMD EPYC), summing to 83 s.", "r²SCAN relaxation, 2 runs (10 atoms, 4 steps): 9 s (484 k-points) and 11 s (288 k-points) on 16 vCPUs (AMD EPYC).", "r²SCAN single point with band energies (10 atoms, 288 k-points, bands at 151 k-points): 7 s on 16 vCPUs (AMD EPYC).", "r²SCAN single point with density of states (10 atoms, 98 k-points, 784-point k-mesh for the density of states): 19 s on 4 vCPUs (AMD EPYC).", "r²SCAN+SOC single point with density of states (10 atoms, 98 k-points, 784-point k-mesh for the density of states): 23 s on 16 vCPUs (AMD EPYC).", "Together these used 21 vCPU-minutes."]}}